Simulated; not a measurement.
{"step": "Al(CH3)2Cl* → Al(CH3)Cl* + CH3*", "covered_by": "acac*, 5 in the cell, or 2.5 a nm²", "abbreviations": {"acac": "acetylacetonate, C5H7O2"}, "face": "Al₃Sc(111)", "about": "Part of a network of reactions for the thermal atomic layer deposition of Al3Sc on itself. The slab was cut from the crystal at rev-vdW-DF2's lattice (a = 4.094 Å), and is 7.3 Å thick, with its lowest 50% of atoms held and Al and Sc outermost. In rev-vdW-DF2 it had the lowest surface energy of 9 endings of 5 low-index faces that aren't polar, each in its smallest cell, at chemical potentials midway between those of the film's equilibria with its two neighbouring solids. In rev-vdW-DF2's tests of this slab with Cl, CO and an adatom, a finer k-mesh than the energies' moved an energy of adsorption by up to 0.03 eV (2.3%), a wider cell (where the site was the same) by 0.04 eV (2.8%), and more held layers by 0.11 eV (7.6%), where the percentages are of those energies' mean size.", "method": "Plane-wave PAW DFT in our DFT code. rev-vdW-DF2 made the structures and vibrations, from starts that learned potentials proposed, and r²SCAN+rVV10, optB88-vdW and RPBE are single points on those structures. optB88-vdW is close kin to rev-vdW-DF2, so their agreement shows little. RPBE has no dispersion, so it binds large fragments too weakly, to the slab and to each other. A star marks what is adsorbed. Energies are electronic, with no zero-point energy unless they say so. PET-MAD ran with D3 dispersion. The slab is Al84Sc28, with its lowest 56 atoms held, in a cell of 2.03 nm² by 25 Å, with a dipole correction. Its k-mesh is 2×2 shifted for structures and 2×2 shifted for energies, which are extrapolated from a Gaussian smearing of 0.2 eV. Each energy had a search for lower electronic states. rev-vdW-DF2's also tested for a magnet, and the other methods have spin only where it found one. In a bond or a structure the slab's atoms are marked (s) and the layer's (l), and z is from the slab's highest atom under the layer alone. Atoms count as bonded within 1.22 times the sum of their covalent radii plus 0.1 Å, and hollows of different stacking aren't told apart. Wavenumbers are with the slab held still, so by the reduced mass the stretch of a bond to one of its atoms is too low, by up to about half where that atom is much the lighter. The layer is held still too, so the stretch of a heavy atom's bond to one of its light atoms can be several times too low. The layer's copies are spectators, and whatever the equation names is added to them. Every structure has that same count, which stay whole on the slab but are arranged anew, and its energy is taken against the layer alone, as its own search arranged it, which needn't be the lowest way. What is added can squeeze the spectators into the rest of a small cell, which can cost more than on a wide face at this coverage. Only a metal atom that is added, bare or in a complex, may bond to spectators, and not if one of its ligands is their like. Any other bond to one counts as another species, and so as another step. Whether such a layer would form, or last at a process's temperature, isn't tested here. Each reactant and product is at its lowest found, in a cell of its own with the whole layer. But Al(CH3)2Cl* was sought by landing the free molecule, so a lower form may lie behind a barrier. A path may pass through such a form, and the values still count from the given one.", "the_layer_alone_in_rev-vdW-DF2": {"copies_by_their_bonds": {"C to 1 Al; O to 1 Al and 1 Sc (×2)": 3, "C to 1 Al; O to 1 Al and 1 Sc; O to 2 Al and 1 Sc": 1, "O to 1 Al and 1 Sc; O to 1 Sc": 1}}, "search": "The learned potential PET-MAD began 18 scans and 40 guesses with the bonds half made, tried tops in 64 further arrangements of the spectators, and refined the lowest. DFT tried 3 of its lowest paths, and a lower one may exist. Moves between sites, of the spectators too, are taken to be faster than the step.", "known_errors": ["Against 15 barriers of small molecules on Ru, Rh, Ir and NiAl, derived from measurements (three are those of functionals that match molecular beams, one of them RPBE), the mean absolute error was 0.41 eV (46% of the mean size) in rev-vdW-DF2, 0.50 (55%) in r²SCAN+rVV10, 0.35 (39%) in optB88-vdW and 0.16 (18%) in RPBE. On average rev-vdW-DF2 put the 7 from the gas 0.56 eV (77%) too low, the 5 splittings on the surface 0.29 eV (31%) too low and the 3 recombinations 0.28 eV (22%) too high. In rev-vdW-DF2, 29 differences between them of over 0.2 eV (0.87 on average) were 58% off, and 86% had the right sign. So rev-vdW-DF2 missed our pass mark (0.2 eV and 25%, with differences under 50% off and 85% right in sign). RPBE met it. Trends between faces are barely tested. No measured case had a halogen, a precursor or a large ligand, or was on Mo or a silicide.", "In all 26 whole reactions that were checked against tabulated enthalpies (of metal halides, carbonyls and RuO₄), all four methods put the way from the gaseous precursor to the film too far uphill, by a mean 1.6 to 1.9 eV a molecule (47% to 57% of the mean size). Their spread doesn't show this error, and how it's shared among the steps is unknown.", "That check is of clean faces. Among spectators only two values were checked, water's binding among O on Ru and CO's barrier to burning among O on Rh (with 0.44 of a layer, against the measured 0.5), and the mean absolute error was 0.18 eV (20% of the mean size) in rev-vdW-DF2, 0.33 (37%) in r²SCAN+rVV10, 0.18 (21%) in optB88-vdW and 0.27 (30%) in RPBE. These are too few for a pass.", "A lower arrangement may exist. A fragment that is no step's reactant has seldom had such a start.", "Of 161 random states and tops on covered faces, a search twice as long from another seed found one lower by over 0.1 eV for 29 (18%), by 1.12 eV at most, and only a higher one for 25. It found one for 1 of the 2 that had none.", "In 14 random cases with no spin in the narrower cells, VASP's r²SCAN+rVV10 gave the saddles' heights over their two ends within 0.008 eV of this program's on average (1.0% of their mean size), and 0.04 eV at worst."], "outcome": "The top is a saddle that was converged on DFT's forces, with a negative curvature along its mode. DFT relaxations from its two sides gave the structures before and after it. Those could stop at 0.05 eV/Å, so either may be a shelf and no true minimum.", "top_above_the_reactants_eV": {"covered": {"rev-vdW-DF2": 1.15, "r²SCAN+rVV10": 1.22, "optB88-vdW": 1.2, "RPBE": 1.15, "range": "0.07 eV, 6% of their mean size (0.07 eV without RPBE)"}, "clean": {"rev-vdW-DF2": 0.44, "r²SCAN+rVV10": 0.39, "optB88-vdW": 0.5, "RPBE": 0.58}}, "top_above_the_free_molecule_eV": {"covered": {"rev-vdW-DF2": -0.18, "r²SCAN+rVV10": -0.03, "optB88-vdW": -0.28, "RPBE": 0.34, "range": "0.62 eV, 299% of their mean size (0.25 eV without RPBE)", "signs": "differ, but only by RPBE's"}, "clean": {"rev-vdW-DF2": -0.99, "r²SCAN+rVV10": -1.11, "optB88-vdW": -0.98, "RPBE": -0.01}}, "rise_of_the_top_from_the_clean_face_eV": {"rev-vdW-DF2": 0.8, "r²SCAN+rVV10": 1.08, "optB88-vdW": 0.7, "RPBE": 0.36, "range": "0.72 eV, 98% of their mean size (0.38 eV without RPBE)", "signs": "agree"}, "entrance": "PET-MAD pressed the molecule through the layer onto the slab and lifted it off in several ways, and DFT relaxed only the highest point of the lowest one or two, with the height of its centre held and springs that keep its bonds from stretching far, which can raise it. A point whose layer then moved by over 0.8 Å is passed over, so the easiest way in may be lower. It lay 6.3 Å from the slab, and at -0.11 eV against the free molecule in rev-vdW-DF2. So no clear barrier over the gas was seen, but the potential may hide one further in. The layer moved by up to 0.5 Å in that relaxation, so a point further in may lie higher.", "rates": {"about": "By transition-state theory, at kT/h over the highest in free energy of the top and the two sides, with no tunnelling, diffusion or count of equivalent paths. Where two fragments meet, a constant is per site, and is to be multiplied by both coverages. The adsorbate's atoms vibrate harmonically on a rigid slab, with imaginary modes and those under 50 cm⁻¹ raised to that, which understates the entropy of what is loosely bound. They leave out the layer's own vibrations and the entropy of its arrangements. The products apart have no energy here, so no rise to them is counted.", "°C": [200, 300, 400], "forward": {"rev-vdW-DF2_zero_point_change_to_the_top_eV": -0.04, "rev-vdW-DF2_prefactor_over_the_top_at_300_°C_per_s": "3.0e+12", "log10_rate_constant_per_s": {"rev-vdW-DF2": [0.6, 2.7, 4.1], "r²SCAN+rVV10": [-0.1, 2.1, 3.7], "optB88-vdW": [0.1, 2.3, 3.8], "RPBE": [0.6, 2.7, 4.2], "range": [0.7, 0.6, 0.5], "range_without_RPBE": [0.7, 0.6, 0.4]}}, "from_the_gas": {"about": "Of an ideal gas that is trapped at every collision, and then either leaves or takes this step, on 15 sites a nm². It assumes a free way to where the path begins, which may be a ready hole in the layer, so the real chance may be orders of magnitude lower.", "collisions_per_site_and_s_at_10_Pa": [8400.0, 7600.0, 7000.0], "log10_chance_per_collision_if_the_way_in_is_free": {"rev-vdW-DF2": [-3.9, -4.1, -4.2], "r²SCAN+rVV10": [-5.5, -5.4, -5.4], "optB88-vdW": [-2.8, -3.2, -3.5], "RPBE": [-9.5, -8.7, -8.1], "range": [6.7, 5.5, 4.6], "range_without_RPBE": [2.7, 2.2, 1.9]}}}, "in_rev-vdW-DF2": {"apart": {"Al(CH3)2Cl*": "Al to 1 Al and 1 Sc; Cl to 1 Sc", "CH3*": "C to 1 Al and 1 Sc"}, "along_the_path": {"before": {"eV_against_the_top_on_the_structures_mesh": -0.69, "parting_Al1–C2_Å": 1.99, "bonded": "Al to 1 Al and 1 Sc; Cl to 1 Sc"}, "top": {"eV_against_the_top_on_the_structures_mesh": 0.0, "parting_Al1–C2_Å": 2.45, "bonded": "Al to 2 Al and 1 Sc; C to 1 Al; Cl to 1 Sc"}, "after": {"eV_against_the_top_on_the_structures_mesh": -0.31, "parting_Al1–C2_Å": 4.07, "bonded": "Al to 2 Al and 1 Sc; C to 1 Al and 1 Sc; H to 1 Sc; Cl to 1 Sc"}}, "at_the_top": {"bonds_to_the_slab_Å": {"Al1–Al(s)": [2.59, 2.76], "Al1–Sc(s)": [3.06], "C2–Al(s)": [2.19], "Cl10–Sc(s)": [2.75]}, "own_bonds_Å": {"Al1–C2": 2.45, "Al1–C6": 1.97, "Al1–Cl10": 2.25}, "bader_charge_e": -1.17, "bader_charges_e": {"Al1": 1.2, "C2": -0.76, "C6": -0.69, "Cl10": -0.84}, "work_function_eV": {"the_layer_alone": 3.25, "with_it": 2.9}, "wavenumbers_cm-1": "140i 61 79 96 110 127 144 157 169 216 241 332 352 591 609 626 641 661 1161 1209 1347 1386 1396 1402 2778 2867 2921 2953 2995 3003", "to_the_nearest_spectators_Å": ["H8–H(l) 2.40", "H3–H(l) 2.57", "Cl10–H(l) 2.84"], "structure_Å": "Al1 0.00 0.00 1.92; C2 2.42 -0.41 1.89; H3 2.80 0.51 2.37; H4 3.30 -1.08 1.77; H5 1.86 -0.99 2.65; C6 -0.52 -0.98 3.55; H7 -0.42 -2.07 3.42; H8 -1.57 -0.76 3.79; H9 0.09 -0.68 4.42; Cl10 -0.11 2.18 2.46; Sc(s) -0.33 2.11 -0.28; Al(s) -0.94 -0.67 -0.39; Al(s) 1.84 0.26 -0.12; H(l) -3.87 -1.26 3.29; H(l) 5.33 0.20 2.72; H(l) -0.89 4.49 3.91"}}, "notes": ["Al(CH3)2Cl* is bound differently on the clean face (Al to 2 Al and 1 Sc; Cl to 1 Sc), so the two faces' values are of unlike states.", "Some of the clean face's values are from a cell of another width."], "doubts": ["Some of these results are doubtful; see the notes after them."], "notes_on_the_results": {"doubts": ["In rev-vdW-DF2 2 of 5 starts of Al(CH3)2Cl* on the clean face didn't stay as they were. The lowest of those became Al(CH3)2* + Cl*, 0.12 eV below the given state, which may be short-lived."]}, "run_times": ["a search for a fragment's layers with the learned potential PET-MAD (252 atoms): 11,792 s on 16 vCPUs (AMD EPYC).", "anneals by molecular dynamics, and relaxations with a learned potential, and not DFT (182 atoms): 120 s on one shared H100.", "relaxations with a learned potential, and not DFT (182 atoms): 3 s on one shared H100.", "rev-vdW-DF2 relaxation of a slab in our DFT code, 4 runs (182 atoms): 227 to 508 s each on 16 vCPUs (AMD EPYC).", "rev-vdW-DF2 single point on a slab in our DFT code, with a search for lower electronic states, 4 runs (182 to 192 atoms): 84 to 332 s each on 16 vCPUs (AMD EPYC, Intel Xeon).", "a search for a fragment's poses with the learned potential PET-MAD (122 atoms): 1,122 s on 16 vCPUs (AMD EPYC).", "a search for a step's saddles with the learned potential PET-MAD, 2 runs (122 to 192 atoms): 1,119 to 1,724 s each on 16 vCPUs (Intel Xeon).", "a search for a fragment's poses among spectators with the learned potential PET-MAD (192 atoms): 2,650 s on 16 vCPUs (AMD EPYC).", "rev-vdW-DF2 search for a saddle and its ends in our DFT code, with the learned potential PET-MAD choosing the steps (192 atoms): 3,267 s on 16 vCPUs (Intel Xeon).", "r²SCAN+rVV10 single point on a slab in our DFT code, with a search for lower electronic states, 2 runs (182 to 192 atoms): 177 to 294 s each on 16 vCPUs (Intel Xeon).", "optB88-vdW single point on a slab in our DFT code, with a search for lower electronic states, 2 runs (182 to 192 atoms): 55 to 80 s each on 16 vCPUs (AMD EPYC, Intel Xeon).", "RPBE single point on a slab in our DFT code, with a search for lower electronic states, 2 runs (182 to 192 atoms): 29 to 36 s each on 16 vCPUs (AMD EPYC).", "rev-vdW-DF2 force constants of an adsorbate by finite differences in our DFT code, 2 runs (192 atoms): 1,757 to 2,354 s each on 16 vCPUs (Intel Xeon)."]}